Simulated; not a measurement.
{"formula": "LaMg6Ge2", "space_group": "P4/mmm", "property": "optical response and colour of a metal", "method": {"name": "r²SCAN", "program": "dft", "known_error": "In our tests on 21 metals, its reflectance near 633 nm missed the measured one by 4 percentage points in the median, but by 19 to 28 in copper, TiN and AuAl₂, and in an earlier test by 38 in VN."}, "notes": ["The spectrum is that of independent particles, without local fields or spin–orbit coupling. The free electrons' damping isn't calculated, but taken as 0.1 eV. The transitions between bands are smeared by 0.1 eV, and their lifetimes, which would smooth peaks and dips, are left out.", "A reflectance is a flat surface's at normal incidence, and the colour is that of its mirror reflection in daylight. They and ε are means over polarisations. The film is free-standing and has that mean ε, and the sunlight is AM1.5G. The sphere is far smaller than the wavelength, and a value for a range is a mean over photon energy.", "r²SCAN misplaces the f levels of La, so the transitions from or to them are unreliable.", "The lowest plasmon is taken as the first energy at which ε₁ rises through zero with an ε₂ under 2, or under 5 if that zero is sharp. The strongest peak of energy loss can lie far higher. Over 8 eV ε₁ often grazes zero, so the plasmon can be many eV wide, and another zero could have counted. Its energy hasn't been tested against measurement."], "structure": {"cell": {"a": 4.376, "c": 10.541}, "sites": [["La", "1a", 0, 0, 0], ["Mg", "1b", 0, 0, 0.5], ["Mg", "1d", 0.5, 0.5, 0.5], ["Mg", "4i", 0, 0.5, 0.2781], ["Ge", "2h", 0.5, 0.5, 0.12]], "relaxed_in": "r²SCAN", "starting_structure": "a calculated one from the Alexandria database"}, "values": {"unscreened_plasma_energy_of_free_electrons_eV": 3.98, "least_unscreened_plasma_energy_over_polarisations_eV": 3.82, "polarisation_of_plasmon_and_onset": "along c", "lowest_plasmon_eV": 12.62, "interband_onset_eV": null, "reflectance_percent": {"450 nm": 68, "550 nm": 68, "633 nm": 67, "650 nm": 66}, "permittivity_at_633_nm": {"ε1": -11, "ε2": 29}, "interband_ε2": {"0.5 eV": 65, "0.75 eV": 60, "1 eV": 50, "1.25 eV": 38, "1.5 eV": 33, "2 eV": 29, "3 eV": 11, "5 eV": 3.3}, "plasmonic_quality_−ε1/ε2_at_633_nm": 0.36, "colour_CIELAB": {"L*": 86, "a*": 1, "b*": 0, "C*": 1}, "sunlight_absorbed_by_an_opaque_piece_percent": 32, "daylight_through_a_10_nm_film_percent": 17, "width_of_hyperbolic_range_eV": 0.0, "absorption_of_a_small_sphere_in_water_um2_per_um3": {"400 to 700 nm": 12, "700 to 1350 nm": 3.8}, "mean_interband_ε2_from_800_to_2500_nm": 48}, "ground_state": {"method": "r²SCAN", "program": "dft", "energy_above_hull_meV_per_atom": 32, "magnetic_order": "none"}, "notes_on_the_results": {"notes": ["The free electrons' plasma energy is 3.98 eV (3.8 across c and 4.3 along c). The plasmon is given for light polarised along c, where the crystal conducts best. With the transitions between bands, the lowest plasmon lies at 12.62 eV, where that polarisation's ε₁ rises through zero and ε₂, with the free electrons' part, is 0.21.", "For light polarised along c, the ε₂ of the transitions between bands is already over 1 at 0.3 eV, the lowest energy that is looked at, so no onset is given. A clear window, in which it stays under 1 just above the plasmon, is looked for only where the plasmon lies under 5 eV.", "At 633 nm, depending on the polarisation, it reflects 66% across c and 68% along c, a contrast of 2 points.", "The absorption of a small sphere of it in water has no strong, clear peak between 0.5 and 5 eV, but rises to 137 μm² per μm³ by 5 eV. The sphere's plasmon needs ε₁ near −3.5 and a small ε₂.", "From 0.90 eV to 1.16 eV, ε₁ is negative for one polarisation and positive for another, and that is the widest of several such stretches. But to count as hyperbolic it has to be larger in size than ε₂ in both, and no such range is 0.05 eV wide. Within that stretch it comes nearest at 1.08 eV, where ε is 3.0 + 42i across c and −35 + 60i along c."]}, "run_times": {"this_property": ["r²SCAN single point with independent-particle optics (9 atoms, 294 k-points, 147-point k-mesh for the optics, 121 bands, k·p interpolation between the k-points): 72 s on 4 vCPUs (AMD EPYC)."]}}